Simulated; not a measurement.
{"formula": "Fr2AmF8", "space_group": "I4/mmm", "property": "Bader charges", "method": {"name": "r²SCAN, with Bader's analysis of the density", "program": "our DFT code", "known_error": "In our tests on over 100 crystals, our DFT code's and VASP's mean charges of an element differed by 0.01 e in the median, and by about 0.3 e at most, in perchlorates, where our DFT code's match a calculation with all the electrons."}, "notes": ["A Bader charge is not an oxidation state: in a salt it's usually smaller, and in an alloy it also counts how the atoms share the space.", "Our own script averages the atoms' charges, and gives any maximum of the density on a bond between two like atoms of a non-metal or metalloid to those atoms.", "The values leave out spin–orbit coupling.", "The remaining notes are on the crystal's structure and ground state.", "Nearly all the compounds of Am and Fr from which the hull is built are copies of like elements' compounds, so a missing competing phase is likelier than usual.", "A partly filled 5f shell has several states in r²SCAN, and a calculation can end in one that is up to 0.1 eV per atom above the lowest, with another gap and another ranking of the magnetic orders. In our tests against measurement, r²SCAN bound trivalent americium too weakly, by about 0.8 eV for each Am atom, and tetravalent by 0.4. So it can make americium divalent where it really isn't.", "The ground state's moments on americium are the spins alone, without the orbital moments that spin–orbit coupling brings. In trivalent americium, the usual kind, the orbital moment cancels the spin, so americium may really have no moment.", "r²SCAN puts the filled 5f levels of americium too high and the empty ones too low, so the real gap may be much wider than r²SCAN's, as it was by 1.5 to 2 eV in our tests of three dioxides.", "r²SCAN can choose the wrong magnetic order, or give one to a crystal that really has none."], "caution": "The crystal's structure or ground state is in some doubt; see the notes after the results.", "structure": {"cell": {"a": 7.215, "c": 11.19}, "sites": [["Fr", "4d", 0, 0.5, 0.25], ["Am", "2a", 0, 0, 0], ["F", "16m", 0.1693, 0.1693, 0.1091]], "relaxed_in": "r²SCAN", "starting_structure": "a guess, made by putting other elements into another crystal's structure, with its cell estimated from like compounds, by learned potentials and a fit to DFT's volumes"}, "values": {"mean_charges_e": {"Fr": 0.98, "Am": 2.92, "F": -0.61}, "mean_basin_volumes_Å3": {"Fr": 40.4, "Am": 12.9, "F": 15.7}}, "ground_state": {"method": "r²SCAN", "program": "our DFT code", "energy_above_hull_meV_per_atom": 28, "magnetic_order": "ferromagnetic", "kind_of_order_is_decided_in_this_method": false}, "notes_on_the_results": {"notes": ["The basins leave out 25% of the cell, where the density is under 0.001 electrons per bohr³.", "The remaining notes are on the crystal's structure and ground state.", "The magnetic order is undecided, since the lowest states are too close to rank with confidence. The spins lie 7.2 Å or more apart and hardly couple, so they would be paramagnetic at all but the lowest temperatures.", "The gap depends on the order: in r²SCAN and on the same k-points, another state, with opposed spins and no net moment, has a gap that is 0.10 eV wider."]}, "run_times": {"this_property": ["Our DFT code, r²SCAN single point with Bader charges (11 atoms, 128 k-points, spin-polarised): 99 s on 4 vCPUs (Intel Xeon)."]}}